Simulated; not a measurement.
{"formula": "ScMg2Ir", "space_group": "Cmcm", "property": "relaxed structure and formation energy", "method": {"name": "r²SCAN", "program": "our DFT code", "known_error": "On alloys and other crystals with few anions or none in our tests, it missed measured formation enthalpies by 0.05 eV per atom and volumes by 1.5% on average. Its competing phases and elements may have used any of our builds. Put on one zero, their energies agreed within 0.13 meV per atom in nine of ten, but about one magnetic run in fifty ended in another state."}, "notes": ["A learned potential took the relaxation's first steps, and DFT finished it. No distortion of lower symmetry was looked for, except any that an order of spins or orbitals brings, so the crystal may be unstable against one.", "The values with spin–orbit coupling rest on a further run, with no atom moved. All the others leave it out. In our tests on six compounds, our DFT code and VASP differed by 0.01 eV per atom on average in the coupling's effect on the formation energy.", "The hull is built from a list of measured and predicted phases of these elements, in the same method. Most of those were relaxed by a learned potential and then loosely by DFT, which in a few left the potential's cell as it was.", "In our tests the cohesive energies of 22 transition metals missed by 0.4 eV per atom on average, and a compound carries its elements' errors in proportion.", "The states at the Fermi level are averaged over about 0.1 eV.", "The formation energy is relative to hcp Sc (ferromagnetic in r²SCAN, unlike the real metal; the moments lower that metal by about 40 meV per Sc atom), hcp Mg and fcc Ir.", "Our list of phases has no other structure of this formula, so none was compared."], "values": {"formation_energy_eV_per_atom": -0.493, "energy_above_hull_meV_per_atom": 68, "cohesive_energy_eV_per_atom": 4.14, "band_gap_eV": 0.0, "states_at_fermi_level_per_eV_per_atom": 0.47, "unenhanced_sommerfeld_coefficient_mJ_per_K2_per_mol_of_atoms": 1.11, "density_g_per_cm3": 6.06, "volume_Å3_per_atom": 19.57, "magnetic_order": "none", "formation_energy_with_spin_orbit_eV_per_atom": -0.482, "band_gap_with_spin_orbit_eV": 0.0, "states_at_fermi_level_with_spin_orbit_per_eV_per_atom": 0.48, "dimensions_of_bonding": 3, "is_polar": false, "nearest_neighbours_Å": {"Sc–Ir": 2.68, "Mg–Ir": 2.74}, "neighbours": {"Sc": "3 Ir (2 at 2.68 and 1 at 2.75 Å) and 10 Mg (2 at 3.07, 4 at 3.16 and 4 at 3.54 Å)", "Mg": "3 Ir (1 at 2.74 and 2 at 2.79 Å), 4 Mg (2 at 2.87, 1 at 3.01 and 1 at 3.12 Å) and 5 Sc (1 at 3.07, 2 at 3.16 and 2 at 3.54 Å)", "Ir": "3 Sc (2 at 2.68 and 1 at 2.75 Å) and 6 Mg (2 at 2.74 and 4 at 2.79 Å)"}, "lowest_mixture_of_other_formulas": [{"formula": "ScIr", "space_group": "Pm-3m", "share_of_atoms": 0.5, "formation_energy_eV_per_atom": -1.122, "structure_is_from": "the Materials Project"}, {"formula": "Mg", "share_of_atoms": 0.5}], "energy_above_that_mixture_meV_per_atom": 68}, "structure": {"cell": {"a": 4.192, "b": 8.844, "c": 8.446}, "sites": [["Sc", "4c", 0, 0.0427, 0.25], ["Mg", "8f", 0, 0.3418, 0.065], ["Ir", "4c", 0, 0.7319, 0.25]], "relaxed_in": "r²SCAN", "before_relaxation": {"source": "a calculated one from the Alexandria database", "space_group": "Cmcm", "cell": {"a": 4.176, "b": 8.929, "c": 8.541}, "sites": [["Sc", "4c", 0, 0.0455, 0.25], ["Mg", "8f", 0, 0.3431, 0.064], ["Ir", "4c", 0, 0.7361, 0.25]]}}, "notes_on_the_results": {"notes": ["No lower state came from starting with parallel or opposed spins."]}, "run_times": {"relaxation_and_ground_state": ["The learned potential PET-MAD, first guess at the structure, which DFT may not use (8 atoms): 15 s on 4 vCPUs (Intel Xeon).", "Our DFT code, r²SCAN single point, 8 runs (8 atoms): from 8 s (288 k-points, light settings) to 23 s (240 k-points, spin-polarised, light settings) on 4 vCPUs, summing to 2.0 min.", "Our DFT code, r²SCAN single point, 4 runs (16 atoms, spin-polarised, light settings): from 11 s to 15 s (both of those: 120 k-points) on 16 vCPUs (AMD EPYC), summing to 53 s.", "Our DFT code, r²SCAN relaxation, 2 runs (8 atoms): 11 s (320 k-points, 6 steps) and 13 s (576 k-points, 4 steps) on 16 vCPUs (AMD EPYC).", "Our DFT code, r²SCAN single point with band energies (8 atoms, 320 k-points, bands at 238 k-points): 10 s on 16 vCPUs (AMD EPYC).", "Our DFT code, r²SCAN single point with density of states (8 atoms, 144 k-points, 1,152-point k-mesh for the density of states): 9 s on 16 vCPUs (AMD EPYC).", "Our DFT code, r²SCAN+SOC single point with density of states (8 atoms, 144 k-points, 1,152-point k-mesh for the density of states): 19 s on 16 vCPUs (AMD EPYC).", "Together these used 40 vCPU-minutes."]}}